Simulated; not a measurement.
{"formula": "Sr4Fe3RuO12", "space_group": "P4/mmm", "property": "Bader charges", "method": {"name": "r²SCAN+U (U = 2.5 eV on Fe), with Bader's analysis of the density", "program": "our DFT code", "known_error": "In our tests on over 100 crystals, our DFT code's and VASP's mean charges of an element differed by 0.01 e in the median, and by about 0.3 e at most, in perchlorates, where our DFT code's match a calculation with all the electrons."}, "notes": ["A Bader charge is not an oxidation state: in a salt it's usually smaller, and in an alloy it also counts how the atoms share the space.", "Our own script averages the atoms' charges, and gives any maximum of the density on a bond between two like atoms of a non-metal or metalloid to those atoms.", "Electrons between the atoms, as in an electride, count as an atom's unless the density has a maximum there.", "The remaining notes are on the crystal's structure and ground state.", "r²SCAN+U can choose the wrong magnetic order, or give one to a crystal that really has none."], "caution": "The crystal's structure or ground state is in some doubt; see the notes after the results.", "structure": {"cell": {"a": 5.499, "c": 7.768}, "sites": [["Sr", "4i", 0, 0.5, 0.2433], ["Fe", "1a", 0, 0, 0], ["Fe", "1b", 0, 0, 0.5], ["Fe", "1c", 0.5, 0.5, 0], ["Ru", "1d", 0.5, 0.5, 0.5], ["O", "2g", 0, 0, 0.2429], ["O", "2h", 0.5, 0.5, 0.2512], ["O", "4j", 0.2465, 0.2465, 0], ["O", "4k", 0.2527, 0.2527, 0.5]], "relaxed_in": "r²SCAN+U (U = 2.5 eV on Fe)", "starting_structure": "a guess, made by putting other elements into another crystal's structure, and relaxing or resizing it with learned potentials"}, "values": {"mean_charges_e": {"Sr": 1.64, "Fe": 1.96, "Ru": 2.15, "O": -1.21}, "mean_basin_volumes_Å3": {"Sr": 15.4, "Fe": 6.8, "Ru": 9.2, "O": 12.0}}, "ground_state": {"method": "r²SCAN+U", "program": "our DFT code", "energy_above_hull_meV_per_atom": 7, "magnetic_order": "ferrimagnetic"}, "notes_on_the_results": {"notes": ["The remaining notes are on the crystal's structure and ground state.", "The Fe ions lie on a symmetry axis and, by a rough count from the net moment, may have their d level partly filled, and no run started from a Jahn–Teller distortion that alternates from ion to ion. So r²SCAN+U could have missed a gap that needs such a distortion, or an order of the orbitals or charges.", "The crystal comes out as a metal with its U, which suits insulators: a U favours moments, and an order of charges or orbitals that would open a gap can be missed.", "The ground state leaves out spin–orbit coupling, which is strong on Ru, and can change or remove the moments, and with them the order and any gap."]}, "run_times": {"this_property": ["Our DFT code, r²SCAN+U single point with Bader charges (20 atoms, 392 k-points, spin-polarised): 38 s on 16 vCPUs (AMD EPYC)."]}}